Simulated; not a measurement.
{"formula": "Na2TiO2F", "space_group": "C2/m", "property": "Bader charges", "method": {"name": "r²SCAN+U (U = 1.4 eV on Ti), with Bader's analysis of the density", "program": "our DFT code", "known_error": "In our tests on over 100 crystals, our DFT code's and VASP's mean charges of an element differed by 0.01 e in the median, and by about 0.3 e at most, in perchlorates, where our DFT code's match a calculation with all the electrons."}, "notes": ["A Bader charge is not an oxidation state: in a salt it's usually smaller, and in an alloy it also counts how the atoms share the space.", "Our own script averages the atoms' charges, and gives any maximum of the density on a bond between two like atoms of a non-metal or metalloid to those atoms.", "The remaining notes are on the crystal's structure and ground state.", "r²SCAN+U can choose the wrong magnetic order, or give one to a crystal that really has none.", "A U can give moments to a compound with one d electron that really has none, as it does the metal SrVO₃, and VO₂, whose ions really pair.", "With a U, an order of the d orbitals can distort a crystal far more than it really does."], "structure": {"cell": {"a": 5.364, "b": 3.148, "c": 16.038, "beta": 90.3}, "sites": [["Na", "2a", 0, 0, 0], ["Na", "2c", 0, 0, 0.5], ["Na", "4i", 0.328, 0, 0.3297], ["Ti", "4i", 0.3361, 0, 0.8351], ["O", "4i", 0.0106, 0, 0.7694], ["O", "4i", 0.3383, 0, 0.0992], ["F", "4i", 0.3361, 0, 0.5851]], "relaxed_in": "r²SCAN+U (U = 1.4 eV on Ti)", "starting_structure": "a calculated one, made by putting other elements into a structure from the Materials Project or the Crystallography Open Database and relaxing it with the learned potential PET-OMat"}, "values": {"mean_charges_e": {"Na": 0.87, "Ti": 2.0, "O": -1.43, "F": -0.89}, "mean_basin_volumes_Å3": {"Na": 7.6, "Ti": 8.5, "O": 14.2, "F": 15.6}}, "ground_state": {"method": "r²SCAN+U", "program": "our DFT code", "energy_above_hull_meV_per_atom": 5, "magnetic_order": "antiferromagnetic"}, "notes_on_the_results": {"notes": ["The remaining notes are on the crystal's structure and ground state.", "The crystal's relaxation began in space group P-3m1 with 12 atoms in the primitive cell, and didn't keep that symmetry.", "Against the structure on which the magnetic orders were first compared, the lowest one's relaxation shifts atoms by up to 0.06 Å."]}, "run_times": {"this_property": ["Our DFT code, r²SCAN+U single point with Bader charges (24 atoms, 144 k-points, spin-polarised): 20 s on 16 vCPUs (AMD EPYC)."]}}